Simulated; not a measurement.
{"material": "amorphous Hf₇₁Al₂₉ oxide", "nominal_atomic_percent": {"Al": 10.16, "Hf": 24.87, "O": 64.97}, "how_its_cells_were_made": "The learned potential PET-MAD-S 1.6 cooled 6 melts of about 99 atoms (starting temperature 4200 to 4500 K) at 92 to 98 K/ps, with its pressure corrected to DFT's, to 45% of their starting temperature, and then to 300 K in a few ps. VASP, in r²SCAN+rVV10 without spin, then relaxed each glass's atoms and volume at 0 K. Springs kept the hot anions from pairing. So fast a quench leaves more disorder than a real glass has, and the composition may really crystallise or unmix.", "cells": 6, "density": {"method": "The volume that VASP's r²SCAN+rVV10 gave after the learned potential's quench.", "known_error": "It was 4% from the measured density (root mean square) in 45 oxide glasses and dense films.", "g_per_cm3": 8.08}, "thermal_conductivity": {"method": "Calculated by the harmonic theory of Allen and Feldman, in r²SCAN+rVV10 without spin, by our plane-wave PAW DFT code. That relaxed each cell's atoms again at its volume, to 0.003 eV/Å, and found its force constants by perturbation theory, at 500 eV and Γ. They were interpolated to 4×4×4 wavevectors, with the long-ranged forces of the Born charges. A mode's diffusivity sums its couplings to the others by the heat flux, and we gave that sum's delta function a Gaussian's standard deviation of 1.2 to 1.3 meV, which is four spacings of the lower half of the modes. The modes have Bose–Einstein statistics, and the structure is frozen at every temperature. Anharmonicity, the long free paths of sound waves, any electrons' heat and a film's interfaces are left out.", "known_error": "It usually reads low, and it failed its check on films. For about 55 bulk oxide glasses at room temperature, it gave a median 0.8 of the measured value, and 0.65 to 1.1 for eight in ten. About a quarter of those were measured as diffusivities, which we multiplied by our own heat capacities. For 19 oxide and nitride films the median was 0.8 too, but that range was 0.5 to 1.6, and it predicted the changes between one laboratory's films no better than assuming none. In–Zn and In–Ga–Zn oxides read 0.45 to 0.75, and no oxide of Hf or Zr could be checked. Other temperatures are nearly unchecked, and the cold values can be much lower still, as Si₃N₄'s was at 100 K.", "numerical_tests": "In tests on three to fourteen oxide cells each, other k-points, a higher cutoff or HSE06 moved the value at 300 K by under 2%. Twice the atoms moved Al₂O₃'s by 2%, and SiO₂'s by −1 ± 8%. VASP's force constants, with our own sum, agreed within 3% in two cells.", "cautions": ["Some of these results are doubtful; see the notes after them."], "at_300_k_w_per_m_k": 0.856, "its_standard_error_over_the_cells": 0.01, "by_cell_at_300_k_w_per_m_k": {"1": 0.858, "2": 0.844, "3": 0.895, "4": 0.869, "5": 0.832, "6": 0.837}, "thermal_diffusivity_at_300_k_mm2_per_s": 0.336, "by_temperature_w_per_m_k": {"100 K": 0.389, "150 K": 0.554, "200 K": 0.685, "250 K": 0.783, "300 K": 0.856, "400 K": 0.949, "500 K": 1.0, "600 K": 1.03}, "notes_on_the_results": {"cautions": ["In cell 3, the Bragg reflections are near or over our limit for a glass, so there may be some crystalline order.", "In cell 1, some interpolated modes away from Γ are imaginary, and are left out.", "In cell 1, halving or doubling the Gaussian changes the value at 100 K by 12%."]}}, "minimum_thermal_conductivity": {"method": "Cahill and Pohl's formula, for comparison, with the speeds of sound from Voigt's averages of VASP's r²SCAN+rVV10 elastic constants. For those a learned potential proposed how the ions follow a strain.", "known_error": "For about 75 oxides and nitrides, the value at 300 K was a median 1.0 times the measured one, and 0.7 to 1.6 for eight in ten. Such cells' Young's moduli average about a fifth under the measured ones, so the speeds are probably a tenth low.", "longitudinal_and_transverse_speeds_km_per_s": [5.26, 2.78], "at_300_k_w_per_m_k": 1.0, "at_high_temperature_w_per_m_k": 1.2}, "thermodynamics": {"method": "Our harmonic sums over the same r²SCAN+rVV10 modes of our DFT code, at constant volume.", "known_error": "They weren't checked against measurements. They leave out anharmonicity, expansion, the glass transition and the configurational entropy.", "heat_capacity_j_per_g_k": {"100 K": 0.123, "150 K": 0.188, "200 K": 0.242, "250 K": 0.284, "300 K": 0.315, "400 K": 0.356, "500 K": 0.38, "600 K": 0.394}, "vibrational_entropy_at_300_k_j_per_k_and_mole_of_atoms": 18.5, "zero_point_energy_mev_per_atom": 73.5}, "vibrations": {"method": "Our sums over the same harmonic r²SCAN+rVV10 modes and Allen–Feldman diffusivities of our DFT code, with the cells pooled. A participation ratio is 1 where all atoms share a mode's energy equally.", "known_error": "They weren't checked against measurements. In four cells of various glasses, VASP's wavenumbers agreed within about 5 cm⁻¹ (root mean square). So small a cell describes the lowest band poorly, and overstates a localised mode's participation ratio.", "columns": ["per cent of the modes", "their mean diffusivity in mm²/s", "per cent of the conductivity at 300 K", "their mean participation ratio at Γ", "per cent of the infrared intensity at Γ, by the Born charges of every cell"], "by_wavenumber_per_cm": {"0 to 50": [1.4, 0.942, 5.2, 0.16, 0.1], "50 to 100": [7.0, 0.472, 13.4, 0.21, 0.6], "100 to 150": [8.9, 0.375, 13.2, 0.23, 1.2], "150 to 200": [8.1, 0.325, 10.1, 0.31, 2.8], "200 to 250": [7.3, 0.279, 7.6, 0.37, 5.9], "250 to 300": [6.8, 0.301, 7.2, 0.37, 9.3], "300 to 350": [6.7, 0.318, 7.1, 0.37, 10.3], "350 to 400": [6.9, 0.311, 6.8, 0.39, 10.6], "400 to 450": [7.0, 0.32, 6.5, 0.36, 10.4], "450 to 500": [6.9, 0.313, 5.8, 0.34, 10.8], "500 to 550": [6.3, 0.286, 4.5, 0.34, 8.6], "550 to 600": [5.8, 0.288, 3.7, 0.31, 8.4], "600 to 650": [5.0, 0.283, 2.9, 0.3, 6.0], "650 to 700": [3.9, 0.291, 2.1, 0.28, 4.0], "700 to 750": [4.0, 0.277, 1.8, 0.26, 3.8], "750 to 800": [3.5, 0.231, 1.2, 0.21, 2.6], "800 to 850": [2.6, 0.173, 0.6, 0.13, 2.1], "850 to 900": [1.6, 0.142, 0.3, 0.1, 1.4], "900 to 950": [0.5, 0.101, 0.1, 0.03, 1.0]}}, "dielectric_response": {"method": "Perturbation theory in r²SCAN+rVV10 by our DFT code, on a shifted 2×2×2 mesh, with the ions' part from the harmonic modes at Γ. One soft mode can dominate that part in a cell, so these are medians over every cell.", "known_error": "These weren't themselves checked against measurements. In 356 oxide cells both constants were a median 2% above those of a method in VASP, whose static constant erred by about 25% against measured oxides. That one was 1.6 to 1.8 times too high for five of nine films with much La or Zr, and only 0.4 to 0.6 of the four highest measured constants, those of Nb₂O₅, SrTa₂O₆, LaLuO₃ and a bismuth borate.", "electronic_dielectric_constant": 4.03, "static_dielectric_constant": 17.0, "mean_born_charges_e": {"Al": 3.01, "Hf": 4.88, "O": -2.34}}, "run_times": ["r²SCAN+rVV10 relaxation, perturbation theory with a field and Allen–Feldman sums in our DFT code, 6 runs (97 to 100 atoms): 602 to 944 s each on 16 vCPUs (AMD EPYC)."]}